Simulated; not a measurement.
{"material": "amorphous SiO₂/largely crystalline HfO₂ with an oxide layer of W, at 3.6×10¹⁴ cations/cm²", "family": "thinner and thicker dipole layers between amorphous silica and largely crystalline hafnia", "design": {"dopant": "W", "codopant": null, "share": 50, "cations": 4}, "added_cations_1e14_per_cm2": {"W": 3.63}, "method": "Learned potentials made this structure. NEP89 quenched the two films, and PET-MAD relaxed them, and then, with every mass set to 25 u, melted the middle of the stack at 5000 K, held it at 3200 K for 4.5 ps, cooled it to 1400 K in 9 ps and then to 100 K, and relaxed it. r²SCAN at 500 eV (PAW, Γ point, dipole correction) then relaxed it for up to 12 steps, towards 0.12 eV/Å. Atoms tagged 0 stayed where the potentials put them, and those tagged 2 moved as one body. The undoped stacks' and crystalline oxides' values were calculated beforehand in the DFT code, with the same PAW files. A threshold shift is the vacuum step of a blank, which is the same stack with a layer of HfO₂, less this stack's. The blank's layer has as many cations as this one. What HSE06 adds to the blank is taken from a blank with eight. No cell was tested for whether bonds still join the silica to the hafnia.", "check_against_measurements": "At this dose the method failed its check. With La, Al and Y, mean shifts from the blank were 0.165 V off, where predicting no shift gives 0.166, though the three came out in the measured order. From the stack with no layer, which wasn't the check's zero, they were 0.05 V off. The measured values were interpolated or scaled from other doses, and the other elements and quantities are unchecked at this one. No measured shift was compared for W.", "limits": "There is no silicon channel, gate metal or fixed charge, and the layer was put at the interface by hand. The potentials have no explicit long-range electrostatics. PET-MAD's energies favour large dipoles more than r²SCAN's do, so it probably exaggerates differences between layers. The slab's free faces can set its gap. The melt's height is fixed by an assumed volume for each oxide, which the added thickness mostly repeats.", "note": "This is one small glass. Its step scatters from glass to glass by 0.6 to 1.2 V, depending on the layer, so only the mean of many is a prediction. A state's shares are as the DFT code divides it among the atoms, and another division would give other shares.", "zero_of_the_shifts": "The blank only adds HfO₂ to HfO₂, which should shift nothing, yet its vacuum step lies 0.21 ± 0.05 V from that of the stack with no layer, for an unknown cause. So the zero of these shifts is unsure by about that much, and those from the blank were mostly more negative than the measured ones. This layer's mean shift is negative from the blank and positive from the stack with no layer, so the calculation doesn't show which way it moves a threshold.", "threshold_shift_of_all_cells_V": {"mean": -0.189, "standard_error": 0.075, "cells": 126, "mean_from_the_stack_with_no_layer": 0.023}, "r2SCAN": {"vacuum_step_hafnia_less_silica_eV": -1.805, "slab_gap_eV": 3.111, "highest_filled_state_shares": {"O": 0.96, "Si": 0.03, "Hf": 0.01, "W": 0.0}, "lowest_empty_state_shares": {"O": 0.4, "Si": 0.0, "Hf": 0.1, "W": 0.5}, "threshold_shift_V": 1.146, "largest_force_left_eV_per_angstrom": 0.246, "dopants": {"W": {"effective_coordination_number": 4.41, "oxygen_bond_angstrom": 1.835, "share_of_its_oxygens_on_Si": 0.05, "share_of_its_oxygens_on_Hf": 0.74}}, "Si_O_Si_bridges": 43, "oxygens_on_one_Si": 10, "O_O_bonds": 0}, "structure_from_the_learned_potentials": {"cell_angstrom": [10.5, 10.5, 29.0], "elements": "O O Si O O Si O O O O Si Si O Si O O Si Si Si O Si O O O Si Si O O O O Si Si O O O O Si O O O O O Si O Si Si O Si O O O O Si O O O O O O O O Si O Si Si Si O O Si O O O O O Hf O O O O O O Hf Hf Hf Hf O Hf Hf O O O O O O O Hf O Hf O O O O O O Hf O Hf Hf O O Hf O Hf O O O O O Hf Hf Hf O O Hf O O O Hf O O O Hf Hf O O Hf O O O O Hf Hf O O O O O W O O W O O O O W W O O O", "tags": "1001110011011110011100101001010001101000000101000011000101100111111101012112212121111221111122222121122112221122212211111111222211122122121122221111111111111111", "positions_angstrom": [[9.236, 9.312, 17.04], [4.109, 6.675, 7.611], [1.584, 4.051, 8.134], [3.373, 2.209, 14.969], [6.585, 3.448, 10.77], [10.323, 6.726, 14.648], [2.352, 7.379, 5.858], [8.678, 5.124, 7.751], [3.994, 1.703, 10.371], [8.948, 3.542, 9.842], [1.629, 8.667, 6.578], [8.931, 4.927, 13.156], [4.025, 7.984, 12.196], [1.136, 9.035, 9.71], [0.672, 7.382, 13.423], [1.655, 8.47, 8.204], [7.398, 9.168, 8.667], [4.613, 9.464, 11.923], [8.964, 10.258, 10.917], [1.768, 5.514, 11.917], [3.836, 0.393, 6.436], [2.869, 3.189, 7.666], [4.4, 4.672, 14.012], [0.127, 3.354, 7.97], [2.535, 4.296, 11.141], [7.943, 5.652, 6.387], [7.91, 9.407, 5.567], [10.287, 9.956, 9.986], [6.96, 10.434, 7.747], [4.789, 9.754, 10.31], [5.672, 6.67, 8.031], [6.789, 10.482, 6.126], [5.194, 10.15, 5.886], [2.298, 10.148, 9.944], [6.074, 9.531, 12.634], [5.534, 3.272, 6.792], [0.601, 6.672, 11.943], [0.074, 8.82, 6.09], [6.182, 8.06, 8.726], [6.534, 6.389, 6.699], [7.602, 4.289, 5.515], [2.514, 9.981, 6.184], [3.943, 3.288, 6.437], [3.624, 0.207, 12.451], [9.007, 8.393, 6.293], [4.659, 3.113, 14.338], [3.984, 0.674, 8.041], [2.973, 6.073, 6.605], [8.116, 2.613, 7.418], [3.692, 1.853, 5.682], [8.734, 3.502, 12.43], [1.77, 4.197, 9.735], [9.042, 3.619, 8.266], [3.614, 4.779, 5.782], [7.008, 1.477, 5.482], [4.117, 4.701, 10.914], [8.846, 6.849, 5.74], [8.797, 7.396, 14.736], [5.774, 2.86, 15.464], [8.65, 8.45, 7.891], [5.913, 5.393, 8.999], [3.759, 0.289, 9.598], [8.476, 1.317, 11.061], [8.12, 2.904, 11.058], [3.742, 1.782, 11.98], [5.732, 4.845, 10.547], [6.173, 5.935, 11.661], [0.922, 7.741, 10.726], [7.038, 2.917, 6.252], [7.732, 9.554, 10.15], [1.665, 5.462, 7.356], [9.015, 9.515, 12.351], [0.534, 6.127, 23.512], [4.212, 1.286, 17.53], [5.616, 2.849, 17.437], [8.175, 7.868, 21.503], [5.454, 0.873, 21.698], [9.502, 4.218, 17.798], [8.219, 2.617, 23.458], [0.933, 7.755, 18.621], [0.529, 2.627, 23.517], [7.634, 8.822, 13.575], [10.425, 6.168, 17.886], [7.835, 7.589, 19.411], [4.866, 6.407, 13.102], [0.527, 9.63, 23.518], [6.927, 4.368, 23.085], [2.862, 8.064, 19.451], [6.718, 6.062, 19.618], [7.699, 10.183, 15.003], [7.049, 4.44, 17.282], [2.015, 0.184, 17.537], [8.175, 4.366, 21.5], [8.219, 9.614, 23.464], [5.454, 4.373, 21.695], [1.677, 7.878, 23.089], [0.204, 0.875, 21.701], [0.33, 9.743, 18.397], [2.924, 7.884, 21.502], [4.149, 2.569, 19.912], [7.32, 1.12, 17.322], [8.174, 0.865, 21.505], [5.454, 7.876, 21.697], [3.519, 7.169, 14.749], [3.18, 0.821, 19.295], [0.202, 7.878, 21.702], [4.339, 2.624, 21.984], [6.925, 7.869, 23.088], [9.915, 1.159, 18.153], [1.496, 0.21, 14.992], [1.675, 0.878, 23.092], [8.224, 6.112, 23.458], [9.59, 2.622, 21.986], [6.159, 8.79, 16.574], [5.778, 2.621, 23.512], [2.97, 9.629, 23.462], [3.647, 6.191, 19.81], [1.056, 2.606, 16.655], [7.885, 4.423, 19.224], [7.273, 5.973, 15.868], [3.1, 4.281, 19.333], [8.409, 6.794, 17.504], [5.42, 6.39, 16.557], [8.191, 1.043, 19.387], [2.925, 4.376, 21.499], [2.975, 6.128, 23.453], [2.972, 2.631, 23.461], [9.592, 6.122, 21.986], [3.422, 7.954, 17.466], [9.344, 2.75, 19.87], [4.197, 4.138, 17.751], [9.588, 9.625, 21.989], [6.924, 0.868, 23.089], [4.208, 9.582, 19.804], [5.781, 6.122, 23.509], [4.342, 6.125, 21.98], [9.365, 6.169, 19.791], [0.204, 4.373, 21.701], [0.497, 6.752, 16.1], [9.442, 9.7, 19.862], [1.68, 4.376, 23.087], [4.338, 9.625, 21.988], [5.777, 9.621, 23.516], [2.925, 0.882, 21.506], [4.008, 9.786, 15.529], [2.525, 2.908, 12.026], [10.09, 5.122, 14.311], [4.474, 7.848, 16.039], [7.592, 5.107, 14.085], [9.562, 5.988, 11.984], [0.316, 2.893, 18.168], [4.936, 2.371, 12.912], [1.271, 4.731, 18.518], [6.158, 7.364, 14.339], [1.719, 9.826, 19.806], [2.882, 0.662, 15.871], [7.553, 9.909, 16.813], [1.691, 2.419, 19.32], [7.241, 9.534, 18.781], [6.861, 2.645, 19.24]]}, "structure_after_r2SCAN": {"cell_angstrom": [10.5, 10.5, 29.0], "elements": "O O Si O O Si O O O O Si Si O Si O O Si Si Si O Si O O O Si Si O O O O Si Si O O O O Si O O O O O Si O Si Si O Si O O O O Si O O O O O O O O Si O Si Si Si O O Si O O O O O Hf O O O O O O Hf Hf Hf Hf O Hf Hf O O O O O O O Hf O Hf O O O O O O Hf O Hf Hf O O Hf O Hf O O O O O Hf Hf Hf O O Hf O O O Hf O O O Hf Hf O O Hf O O O O Hf Hf O O O O O W O O W O O O O W W O O O", "tags": "1001110011011110011100101001010001101000000101000011000101100111111101012112212121111221111122222121122112221122212211111111222211122122121122221111111111111111", "positions_angstrom": [[9.871, 10.067, 16.962], [4.109, 6.675, 7.611], [1.584, 4.051, 8.134], [3.723, 2.738, 15.001], [6.606, 3.481, 10.744], [10.549, 7.116, 14.55], [2.352, 7.379, 5.858], [8.678, 5.124, 7.751], [4.022, 1.847, 10.351], [8.983, 3.672, 9.855], [1.629, 8.667, 6.578], [8.878, 5.345, 13.079], [4.622, 8.27, 12.326], [1.207, 9.16, 9.648], [0.908, 7.556, 13.271], [1.655, 8.47, 8.204], [7.398, 9.168, 8.667], [4.983, 9.793, 11.958], [9.085, 10.445, 10.8], [1.807, 5.614, 11.821], [3.836, 0.393, 6.436], [2.869, 3.189, 7.666], [4.638, 5.096, 13.923], [0.127, 3.354, 7.97], [2.577, 4.375, 11.102], [7.943, 5.652, 6.387], [7.91, 9.407, 5.567], [10.387, 10.145, 9.838], [6.96, 10.434, 7.747], [4.983, 9.981, 10.326], [5.672, 6.67, 8.031], [6.789, 10.482, 6.126], [5.194, 10.15, 5.886], [2.429, 10.173, 9.973], [6.45, 10.125, 12.587], [5.534, 3.272, 6.792], [0.715, 6.817, 11.831], [0.074, 8.82, 6.09], [6.182, 8.06, 8.726], [6.534, 6.389, 6.699], [7.602, 4.289, 5.515], [2.514, 9.981, 6.184], [3.943, 3.288, 6.437], [3.909, 0.455, 12.502], [9.007, 8.393, 6.293], [4.979, 3.562, 14.238], [3.984, 0.674, 8.041], [2.973, 6.073, 6.605], [8.116, 2.613, 7.418], [3.692, 1.853, 5.682], [8.619, 3.86, 12.465], [1.762, 4.186, 9.736], [9.042, 3.619, 8.266], [3.614, 4.779, 5.782], [7.008, 1.477, 5.482], [4.141, 4.705, 10.804], [8.846, 6.849, 5.74], [9.163, 8.013, 14.699], [6.194, 3.401, 15.282], [8.65, 8.45, 7.891], [5.913, 5.393, 8.999], [3.844, 0.398, 9.618], [8.588, 1.494, 11.095], [8.156, 3.076, 11.09], [3.894, 2.011, 11.97], [5.735, 4.862, 10.518], [6.262, 5.988, 11.543], [0.978, 7.883, 10.644], [7.038, 2.917, 6.252], [7.844, 9.677, 10.103], [1.665, 5.462, 7.356], [9.301, 9.741, 12.239], [1.198, 6.966, 23.405], [4.952, 1.891, 17.456], [6.246, 3.532, 17.275], [8.838, 8.707, 21.396], [6.118, 1.712, 21.591], [10.094, 5.046, 17.771], [8.883, 3.455, 23.35], [1.624, 8.585, 18.38], [1.193, 3.466, 23.41], [7.968, 9.507, 13.634], [11.051, 6.959, 17.819], [8.453, 8.402, 19.325], [5.518, 6.717, 13.203], [1.191, 10.468, 23.411], [7.59, 5.206, 22.978], [3.508, 8.88, 19.344], [7.349, 6.866, 19.556], [8.223, 10.97, 14.939], [7.652, 5.128, 17.136], [2.647, 1.043, 17.457], [8.838, 5.204, 21.392], [8.883, 10.452, 23.356], [6.118, 5.212, 21.588], [2.34, 8.717, 22.982], [0.868, 1.714, 21.594], [0.966, 10.56, 18.314], [3.588, 8.723, 21.395], [4.801, 3.385, 19.806], [7.943, 1.902, 17.223], [8.838, 1.703, 21.398], [6.118, 8.715, 21.59], [4.03, 7.682, 14.874], [3.848, 1.636, 19.2], [0.866, 8.716, 21.595], [5.002, 3.462, 21.877], [7.589, 8.707, 22.981], [10.543, 1.96, 18.077], [2.293, 0.398, 15.034], [2.338, 1.716, 22.985], [8.888, 6.951, 23.351], [10.254, 3.461, 21.879], [7.028, 9.279, 16.601], [6.442, 3.46, 23.405], [3.634, 10.468, 23.355], [4.298, 7.005, 19.672], [1.44, 3.522, 16.49], [8.492, 5.218, 19.149], [7.803, 6.746, 15.894], [3.752, 5.09, 19.19], [9.002, 7.502, 17.474], [5.981, 7.034, 16.62], [8.793, 1.849, 19.279], [3.589, 5.214, 21.392], [3.639, 6.967, 23.346], [3.636, 3.47, 23.354], [10.256, 6.96, 21.879], [4.166, 8.898, 17.412], [9.981, 3.573, 19.774], [4.785, 4.789, 17.584], [10.252, 10.463, 21.882], [7.587, 1.707, 22.982], [4.855, 10.399, 19.728], [6.445, 6.96, 23.402], [5.006, 6.963, 21.873], [10.016, 7.039, 19.716], [0.868, 5.211, 21.594], [0.881, 7.141, 15.91], [10.097, 10.496, 19.761], [2.343, 5.214, 22.98], [5.001, 10.464, 21.88], [6.44, 10.46, 23.408], [3.589, 1.721, 21.398], [4.952, 10.425, 15.389], [2.608, 3.04, 12.072], [9.918, 5.577, 14.37], [5.12, 8.499, 15.939], [7.523, 5.887, 13.873], [9.652, 6.231, 11.906], [0.904, 3.708, 18.084], [5.088, 2.715, 12.85], [1.898, 5.55, 18.441], [6.556, 8.113, 14.41], [2.366, 10.639, 19.703], [3.616, 1.114, 15.833], [8.192, 10.654, 16.748], [2.366, 3.241, 19.14], [7.868, 10.409, 18.746], [7.487, 3.448, 19.153]]}, "run_times": ["melt and quench of 2 cells with the learned potential PET-MAD, 64 runs (160 atoms): 2,167 to 4,503 s each on 4 vCPUs (AMD EPYC, Intel Xeon).", "r²SCAN relaxation, 128 runs (160 atoms): 120 to 863 s each on 16 vCPUs (AMD EPYC, Intel Xeon).", "HSE06 single point, 4 runs (160 atoms): 440 to 1,287 s each on 16 vCPUs (AMD EPYC, Intel Xeon)."]}